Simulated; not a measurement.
{"formula": "LiGdCu2F8", "space_group": "I422", "property": "electric field gradients and quadrupole couplings", "method": {"name": "r²SCAN+U (U = 3 eV on Cu)", "program": "dft", "known_error": "In our tests on 74 crystals, none a known magnet or with a U, 83 quadrupole couplings lay typically 10% from the measured ones, but small ones can be far off, and in four salts with nearly degenerate d orbitals Fe's Mössbauer splittings were mostly 1.6 to 3 times too large."}, "notes": ["The gradients are for atoms at rest. Vzz is the tensor's principal value of largest size. A coupling is the size of eQVzz/h, for the isotope's tabulated quadrupole moment Q (Stone, IAEA, INDC(NDS)-0833, 2021).", "Spin–orbit coupling is left out, which can move the gradients at and beside Gd. In our tests it moved some heavy elements' by next to nothing, and Bi's in Bi₂Se₃ by over half.", "The gradient at Gd is less sure than the known error says: in our tests on three metals, Gd's was 0.4 to 1.6 times the measured one.", "The gradients are those of the magnetic state, whose order, uneven filling of the orbitals or slight distortion can give a site a gradient or an asymmetry that the structure's symmetry forbids. Where it makes a site's atoms differ, the largest is given. An NQR line leaves out the hyperfine field of that order, which would split it.", "The remaining notes are on the crystal's structure and ground state.", "In our tests on five chlorides and bromides, the gap in r²SCAN with a U was up to 1.5 eV too narrow. We have tested no fluoride, whose gap may be several eV too narrow.", "r²SCAN+U can choose the wrong magnetic order, or give one to a crystal that really has none."], "caution": "The crystal's structure or ground state is in some doubt; see the notes after the results.", "structure": {"cell": {"a": 5.277, "c": 10.278}, "sites": [["Li", "2a", 0, 0, 0], ["Gd", "2b", 0, 0, 0.5], ["Cu", "4d", 0, 0.5, 0.25], ["F", "16k", 0.1836, 0.3173, 0.6217]], "relaxed_in": "r²SCAN+U (U = 3 eV on Cu)", "starting_structure": "a calculated one, made by putting other elements into a structure from the Materials Project or the Crystallography Open Database and relaxing it with the learned potential PET-OMat"}, "values": {"sites": {"Li": {"Vzz_1e21_V_per_m2": 0.013, "asymmetry": 0.0, "isotope": "7Li", "quadrupole_coupling_size_MHz": 0.013, "highest_NQR_line_MHz": 0.006}, "Gd": {"Vzz_1e21_V_per_m2": 9.33, "asymmetry": 0.0, "isotope": "155Gd", "quadrupole_coupling_size_MHz": 287, "highest_NQR_line_MHz": 143}, "Cu": {"Vzz_1e21_V_per_m2": -17.1, "asymmetry": 0.03, "Vzz_axis": "at right angles to c", "isotope": "63Cu", "quadrupole_coupling_size_MHz": 90.7, "highest_NQR_line_MHz": 45.4}, "F": {"Vzz_1e21_V_per_m2": 7.47, "asymmetry": 0.41}}}, "ground_state": {"method": "r²SCAN+U", "program": "dft", "energy_above_hull_meV_per_atom": 35, "magnetic_order": "ferrimagnetic", "kind_of_order_is_decided_in_this_method": false}, "notes_on_the_results": {"notes": ["Among the atoms of Cu, Vzz lies along 2 different directions.", "By Löwdin's projections, Cu's d orbitals hold 9.16 electrons, and dxy + dx²−y² − (dxz + dyz)/2 − dz² is −0.76, with z along the axis of Vzz. These counts move charge from anions to cations, so they compare only between sites with like neighbours, and to about 0.03 electron. A positive imbalance makes Vzz more positive, but uneven p orbitals, which aren't counted, often outweigh it.", "The remaining notes are on the crystal's structure and ground state.", "The magnetic order is undecided, since the lowest states are too close to rank with confidence.", "The gap depends on the order: in r²SCAN+U and on the same k-points, another state, with opposed spins and no net moment, has a gap that is 0.17 eV wider.", "The electrons with a U may settle in several states, and this is the lowest that a search found in this cell."]}, "run_times": {"this_property": ["r²SCAN+U single point with electric field gradients (12 atoms, 256 k-points, spin-polarised): 60 s on 4 vCPUs (Intel Xeon).", "r²SCAN+U single point (12 atoms, 256 k-points, spin-polarised): 63 s on 4 vCPUs (Intel Xeon).", "Together these used 8.2 vCPU-minutes."]}}